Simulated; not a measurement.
{"fragment": "Si2H6", "formula": "Si2H6", "covered_by": "Me-amd*, 4 in the cell, or 2.5 a nm²", "abbreviations": {"Me-amd": "N,N'-dimethylacetamidinate, C4H9N2"}, "face": "Rh(111)", "about": "Part of a network of reactions for the thermal atomic layer deposition of Rh on itself. The slab was cut from the crystal at rev-vdW-DF2's lattice (a = 3.811 Å), and is 6.6 Å thick, with its lowest 50% of atoms held. In rev-vdW-DF2's tests of this slab with Cl, CO and an adatom, a finer k-mesh than the energies' moved an energy of adsorption by up to 0.01 eV (0.6%), a wider cell (where the site was the same) by 0.04 eV (2.1%), and more held layers by 0.06 eV (3.0%), where the percentages are of those energies' mean size. The clean slab has no moment in rev-vdW-DF2, but r²SCAN+rVV10 has a magnetic state that is 3 meV an atom lower, which isn't used.", "method": "Plane-wave PAW DFT in our DFT code. rev-vdW-DF2 made the structures and vibrations, from starts that learned potentials proposed, and r²SCAN+rVV10, optB88-vdW and RPBE are single points on those structures. optB88-vdW is close kin to rev-vdW-DF2, so their agreement shows little. RPBE has no dispersion, so it binds large fragments too weakly, to the slab and to each other. A star marks what is adsorbed. Energies are electronic, with no zero-point energy unless they say so. PET-MAD ran with D3 dispersion. The slab is Rh100, with its lowest 50 atoms held, in a cell of 1.57 nm² by 27.5 Å, with a dipole correction. Its k-mesh is 2×2 shifted for structures and 3×3 for energies, which are extrapolated from a Gaussian smearing of 0.2 eV. Each energy had a search for lower electronic states. rev-vdW-DF2's also tested for a magnet, and the other methods have spin only where it found one. In a bond or a structure the slab's atoms are marked (s) and the layer's (l), and z is from the slab's highest atom under the layer alone. Atoms count as bonded within 1.22 times the sum of their covalent radii plus 0.1 Å, and hollows of different stacking aren't told apart. Wavenumbers are with the slab held still, so by the reduced mass the stretch of a bond to one of its atoms is too low, by up to about half where that atom is much the lighter. The layer is held still too, so the stretch of a heavy atom's bond to one of its light atoms can be several times too low. The layer's copies are spectators, and whatever the equation names is added to them. Every structure has that same count, which stay whole on the slab but are arranged anew, and its energy is taken against the layer alone, as its own search arranged it, which needn't be the lowest way. What is added can squeeze the spectators into the rest of a small cell, which can cost more than on a wide face at this coverage. Only a metal atom that is added, bare or in a complex, may bond to spectators, and not if one of its ligands is their like. Any other bond to one counts as another species, and so as another step. Whether such a layer would form, or last at a process's temperature, isn't tested here.", "the_layer_alone_in_rev-vdW-DF2": {"copies_by_their_bonds": {"N to 1 Rh (×2)": 4}}, "known_errors": ["Against 9 binding energies of H, O and small molecules on Ru, Rh and Ir, derived from measurements, the mean absolute error was 0.33 eV (29% of the mean size) in rev-vdW-DF2, 0.49 (43%) in r²SCAN+rVV10, 0.33 (29%) in optB88-vdW and 0.29 (25%) in RPBE. In rev-vdW-DF2, all of them were too strong. RPBE's error is mostly that of NH₃ and two alkanes, which it binds too weakly or not at all. In rev-vdW-DF2, 7 differences between them of over 0.2 eV (0.61 on average) were 25% off, and 100% had the right sign. So rev-vdW-DF2 missed our pass mark (0.2 eV and 25%, with differences under 50% off and 85% right in sign). Trends between faces are barely tested. No measured case had a halogen, a precursor or a large ligand, or was on Mo or a compound.", "That check is of clean faces. Among spectators only two values were checked, water's binding among O on Ru and CO's barrier to burning among O on Rh (with 0.44 of a layer, against the measured 0.5), and the mean absolute error was 0.18 eV (20% of the mean size) in rev-vdW-DF2, 0.33 (37%) in r²SCAN+rVV10, 0.18 (21%) in optB88-vdW and 0.27 (30%) in RPBE. These are too few for a pass.", "A lower arrangement may exist. A fragment that is no step's reactant has seldom had such a start.", "Of 161 random states and tops on covered faces, a search twice as long from another seed found one lower by over 0.1 eV for 29 (18%), by 1.12 eV at most, and only a higher one for 25. It found one for 1 of the 2 that had none.", "In 14 random cases with no spin in the narrower cells, VASP's r²SCAN+rVV10 gave the saddles' heights over their two ends within 0.008 eV of this program's on average (1.0% of their mean size), and 0.04 eV at worst."], "search": "The learned potential PET-MAD relaxed 56 starts, and then 32 changes to the lowest. The starts brought the free molecule down onto the layer or into a hole in it, so a lower form may lie behind a barrier. Some were set aside, as it broke up (36 starts). Another learned potential relaxed the lowest again. DFT relaxed 4 of the proposed structures.", "reaction": "Si2H6(g) → Si2H6*", "its_energy_eV": {"covered": {"rev-vdW-DF2": -0.27, "r²SCAN+rVV10": -0.28, "optB88-vdW": -0.38, "RPBE": 0.14, "range": "0.52 eV, 194% of their mean size (0.11 eV without RPBE)", "signs": "differ, but only by RPBE's"}}, "in_rev-vdW-DF2": {"bonded": "it lies clear of the slab", "bonds_to_the_slab_Å": "none, and the nearest contact is 5.33 Å", "own_bonds_Å": {"Si1–H2": 1.49, "Si1–H3": 1.49, "Si1–H4": 1.49, "Si1–Si5": 2.35, "Si5–H6": 1.49, "Si5–H7": 1.49, "Si5–H8": 1.49}, "bader_charge_e": 0.01, "bader_charges_e": {"Si1": 1.94, "H2": -0.64, "H3": -0.65, "H4": -0.65, "Si5": 1.94, "H6": -0.64, "H7": -0.65, "H8": -0.65}, "work_function_eV": {"the_layer_alone": 3.09, "with_it": 3.13}, "wavenumbers_cm-1": "33 41 47 57 65 116 184 365 368 418 610 613 813 887 910 912 924 926 2142 2148 2152 2155 2162 2168", "to_the_nearest_spectators_Å": ["H6–H(l) 2.39", "Si5–H(l) 3.18", "Si5–H(l) 3.35"], "structure_Å": "Si1 0.00 0.00 6.52; H2 -0.95 1.00 5.95; H3 -0.39 -0.27 7.94; H4 -0.12 -1.27 5.74; Si5 2.20 0.81 6.44; H6 2.64 1.01 5.03; H7 3.13 -0.15 7.10; H8 2.28 2.13 7.16; H(l) 4.00 2.41 3.65; H(l) 0.69 2.83 4.50; H(l) 4.25 -1.19 4.71"}, "notes": ["On the clean face it relaxed to 2 SiH* + 4 H*.", "Some of the clean face's values are from a cell of another width."], "doubts": ["Some of these results are doubtful; see the notes after them."], "notes_on_the_results": {"doubts": ["On PET-MAD 36 of 56 starts of Si2H6* broke up, so it may split where it reaches the slab, as most of those starts put it in a ready hole in the layer. Its state is only the lowest that stayed whole."]}, "run_times": ["a search for a fragment's layers with the learned potential PET-MAD (220 atoms): 6,507 s on 16 vCPUs (AMD EPYC).", "anneals by molecular dynamics, and relaxations with a learned potential, and not DFT (160 atoms): 91 s on one shared H100.", "relaxations with a learned potential, and not DFT, 2 runs (160 to 168 atoms): 2 to 4 s each on one shared H100.", "rev-vdW-DF2 relaxation of a slab in our DFT code, 8 runs (160 to 168 atoms): 290 to 1,334 s each on 16 vCPUs (AMD EPYC, Intel Xeon).", "rev-vdW-DF2 single point on a slab in our DFT code, with a search for lower electronic states, 3 runs (160 atoms): 78 to 1,406 s each on 16 vCPUs (AMD EPYC).", "a search for a fragment's poses with the learned potential PET-MAD (108 atoms): 312 s on 16 vCPUs (AMD EPYC).", "a search for a fragment's poses among spectators with the learned potential PET-MAD (168 atoms): 1,078 s on 16 vCPUs (AMD EPYC).", "r²SCAN+rVV10 single point on a slab in our DFT code, with a search for lower electronic states, 2 runs (160 to 168 atoms): 491 to 547 s each on 16 vCPUs (AMD EPYC).", "optB88-vdW single point on a slab in our DFT code, with a search for lower electronic states, 2 runs (160 to 168 atoms): 143 to 197 s each on 16 vCPUs (AMD EPYC, Intel Xeon).", "RPBE single point on a slab in our DFT code, with a search for lower electronic states, 2 runs (160 to 168 atoms): 109 to 126 s each on 16 vCPUs (AMD EPYC).", "a run of our DFT code that needed more memory (168 atoms): 511 s on 16 vCPUs (AMD EPYC).", "rev-vdW-DF2 single point on a slab in our DFT code, with a search for lower electronic states (168 atoms): 485 s on 32 vCPUs (AMD EPYC).", "rev-vdW-DF2 force constants of an adsorbate by finite differences in our DFT code, 2 runs (168 atoms): 1,348 to 3,421 s each on 16 vCPUs (Intel Xeon)."]}